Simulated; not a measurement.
{"formula": "K2Zr(C2O4)3·2H2O", "space_group": "C2/c", "property": "effective masses", "method": {"name": "r²SCAN+rVV10 without spin–orbit coupling or phonons, as the bare bands' conductivity masses, averaged over each edge's carriers at 300 K", "program": "The DFT code and BoltzTraP2 26.3.1"}, "notes": ["A carrier's mass is the harmonic mean over directions.", "The distance to the next band is the least at one k-point, among the states within 0.1 eV of the edge.", "A density-of-states mass gives the effective density of states at 300 K, and can lie under the conductivity mass where a band isn't parabolic.", "Values are capped at 50 mₑ. A heavier mass is only rough, and the interpolation's noise can make it far too light.", "Coordinates of k are in the reciprocal axes of the conventional cell.", "The remaining notes are on the crystal's structure and ground state.", "The gap in r²SCAN+rVV10 is typically 20 to 30% too narrow, by our tests."], "caution": "Some of these results are doubtful; see the notes after them.", "structure": {"cell": {"a": 14.808, "b": 10.304, "c": 9.176, "beta": 101.8}, "sites": [["K", "8f", 0.2567, 0.0933, 0.1272], ["Zr", "4e", 0, 0.3217, 0.25], ["H", "8f", 0.0742, 0.2036, 0.9356], ["H", "8f", 0.1134, 0.1523, 0.8016], ["C", "8f", 0.0505, 0.4849, 1.0009], ["C", "8f", 0.0946, 0.1493, 0.5072], ["C", "8f", 0.1589, 0.1516, 0.3946], ["O", "8f", 0.023, 0.2221, 0.4667], ["O", "8f", 0.0812, 0.4723, 0.3918], ["O", "8f", 0.0928, 0.4204, 0.108], ["O", "8f", 0.1129, 0.0837, 0.6207], ["O", "8f", 0.1234, 0.2123, 0.2731], ["O", "8f", 0.13, 0.1996, 0.8951], ["O", "8f", 0.2348, 0.1003, 0.421]], "relaxed_in": "r²SCAN+rVV10", "starting_structure": "a calculated one from the Materials Cloud three-dimensional crystals database, as copied in the data set Massive Atomic Diversity"}, "values": {"electron_mass_mₑ": 4.8, "electron_masses_by_direction_mₑ": {"along c": 1.7, "normal to the bc plane": "over 50", "along b": "over 50"}, "electron_density_of_states_mass_mₑ": 6.9, "effective_density_of_conduction_states_at_300_K_per_cm3": 4.5e+20, "conduction_bottom_at": "Γ", "distance_to_the_next_conduction_band_eV": 0.29, "hole_mass_mₑ": 45, "hole_masses_by_direction_mₑ": {"along c": 16, "along b": "over 50", "normal to the bc plane": "over 50"}, "hole_density_of_states_mass_mₑ": 18, "effective_density_of_valence_states_at_300_K_per_cm3": 1.9e+21, "valence_top_at": "zone-boundary point k = (0.5, 0.5, 0)", "distance_to_the_next_valence_band_eV": 0.0}, "ground_state": {"method": "r²SCAN+rVV10", "program": "dft", "energy_above_hull_meV_per_atom": 57, "magnetic_order": "none"}, "notes_on_the_results": {"notes": ["Electrons, whose edge lies at Γ: 1.67 mₑ along c, 67 normal to the bc plane and 130 along b, with a harmonic mean of 4.84. Their density-of-states mass, with all bands and valleys, is 6.88 mₑ. At the edge's own wavevector, the next band lies 0.51 eV higher. Among the states within 0.1 eV of the edge, that vertical distance falls to about 0.29 eV.", "Holes, whose edge lies at the zone-boundary point k = (0.5, 0.5, 0): 16.3 mₑ along c, 330 along b and 450 normal to the bc plane, with a harmonic mean of 45.1. Their density-of-states mass, with all bands and valleys, is 18.0 mₑ. At the edge's own wavevector, the next band lies 0.08 eV lower. Among the states within 0.1 eV of the edge, that vertical distance falls to zero."], "on_the_method": {"known_error": "We have no test on bands as narrow as its electrons' and holes', whose masses depend strongly on the functional, and whose real carriers often hop as small polarons."}}, "run_times": {"this_property": ["r²SCAN+rVV10 single point with band energies, 6 runs (54 atoms, 18 k-points): from 10 s (bands at 1 k-point) to 82 s (bands at 320 k-points) on 16 vCPUs (AMD EPYC), summing to 4.9 min.", "BoltzTraP2, band interpolation and Boltzmann transport (54 atoms, 6 bands, 445 irreducible k-points): 3 s on 4 vCPUs (AMD EPYC).", "Together these used 79 vCPU-minutes."]}}